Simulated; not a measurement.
{"material": "amorphous SiO₂/largely crystalline HfO₂ with an oxide layer of 75% Be and 25% Li", "family": "dipole layers between amorphous silica and largely crystalline hafnia", "design": {"dopant": "Li", "codopant": "Be", "share": 75}, "added_cations_1e14_per_cm2": {"Be": 5.44, "Li": 1.81}, "method": "Learned potentials made this structure. NEP89 quenched the two films, and PET-MAD relaxed them, and then, with every mass set to 25 u, melted the middle of the stack at 5000 K, held it at 3200 K for 4.5 ps, cooled it to 1400 K in 9 ps and then to 100 K, and relaxed it. r²SCAN at 500 eV (PAW, Γ point, dipole correction) then relaxed it for up to 12 steps, towards 0.12 eV/Å. Atoms tagged 0 stayed where the potentials put them, and those tagged 2 moved as one body. The undoped stacks' and crystalline oxides' values were calculated beforehand in the DFT code, with the same PAW files. A threshold shift is the vacuum step of a blank, which is the same stack with a layer of HfO₂, less this stack's.", "check_against_measurements": "This method missed its check: for six elements, differences between mean shifts were 0.32 V off, where 0.25 was allowed and predicting no change gives 0.44. That supports a large change's direction, and not its size. The other quantities are unchecked. No measured shift was compared for Be. No measured shift was compared for Li.", "limits": "There is no silicon channel, gate metal or fixed charge, and the layer was put at the interface by hand. The potentials have no explicit long-range electrostatics. PET-MAD's energies favour large dipoles more than r²SCAN's do, so it probably exaggerates differences between layers. The slab's free faces can set its gap. The melt's height is fixed by an assumed volume for each oxide, which the added thickness mostly repeats.", "note": "This is one small glass. Its step scatters from glass to glass by 0.6 to 1.2 V, depending on the layer, so only the mean of many is a prediction. A state's shares are as the DFT code divides it among the atoms, and another division would give other shares.", "zero_of_the_shifts": "The blank only adds HfO₂ to HfO₂, which should shift nothing, yet its vacuum step lies 0.26 ± 0.05 V from that of the stack with no layer, for an unknown cause. So the zero of these shifts is unsure by about that much, and those from the blank were mostly more negative than the measured ones. This layer's mean shift is negative from the blank and positive from the stack with no layer, so the calculation doesn't show which way it moves a threshold.", "threshold_shift_of_all_cells_V": {"mean": -0.21, "standard_error": 0.079, "cells": 128, "mean_from_the_stack_with_no_layer": 0.055}, "r2SCAN": {"vacuum_step_hafnia_less_silica_eV": -1.006, "slab_gap_eV": 4.028, "highest_filled_state_shares": {"Si": 0.02, "O": 0.95, "Hf": 0.01, "Be": 0.02, "Li": 0.0}, "lowest_empty_state_shares": {"Si": 0.0, "O": 0.4, "Hf": 0.59, "Be": 0.0, "Li": 0.0}, "threshold_shift_V": -0.907, "largest_force_left_eV_per_angstrom": 0.1, "dopants": {"Be": {"effective_coordination_number": 3.04, "oxygen_bond_angstrom": 1.556, "share_of_its_oxygens_on_Si": 0.86, "share_of_its_oxygens_on_Hf": 0.36}, "Li": {"effective_coordination_number": 3.4, "oxygen_bond_angstrom": 1.981, "share_of_its_oxygens_on_Si": 0.71, "share_of_its_oxygens_on_Hf": 0.57}}, "Si_O_Si_bridges": 37, "oxygens_on_one_Si": 22, "O_O_bonds": 0}, "structure_from_the_learned_potentials": {"cell_angstrom": [10.5, 10.5, 28.0], "elements": "Si Si O O O O Si Si O Si Si Si O O Si O O O O O Si Si Si O Si Si O O Si Si O Si O O O O O Si Si O O O O O O O O O O O Si O Si O O O Si O O O Si O O O O O O O O Si Si O O O O O O O O Hf Hf O Hf Hf O O Hf O O Hf Hf O O O Hf O O O O O O O Hf O O Hf Hf Hf Hf O O Hf Hf O O O Hf Hf O O O O O O Hf O O Hf Hf O O O O Hf O O Hf O O O Hf O Hf O Be Be O O Be Li Be O O Be O Li Be O O", "tags": "010100010111011111010101011000001110111100011011101101011010000110011010122222112222222112211212121211111112222112212221112122121212211111221111111111111111111", "positions_angstrom": [[0.085, 1.847, 6.503], [1.225, 8.379, 9.612], [5.733, 1.923, 9.165], [9.786, 2.68, 12.782], [9.48, 2.924, 5.872], [9.494, 8.159, 6.443], [8.336, 3.964, 6.498], [2.616, 0.324, 11.201], [6.788, 7.422, 6.213], [9.28, 1.168, 13.192], [5.606, 1.319, 10.721], [1.073, 0.655, 15.216], [6.843, 3.628, 5.924], [3.259, 6.725, 11.592], [4.742, 7.194, 11.18], [1.423, 4.567, 14.3], [6.744, 0.224, 10.984], [7.922, 0.928, 16.71], [8.656, 5.58, 6.394], [8.825, 6.77, 13.812], [0.212, 9.227, 6.794], [10.421, 3.816, 11.778], [4.4, 2.756, 8.77], [7.857, 3.928, 16.715], [8.275, 7.118, 6.875], [8.845, 7.676, 9.912], [4.178, 0.591, 10.729], [4.267, 8.167, 5.432], [3.259, 9.254, 6.182], [3.869, 7.798, 8.55], [1.657, 8.867, 6.07], [5.261, 3.991, 6.185], [9.264, 0.32, 11.826], [8.12, 6.716, 11.017], [1.949, 9.446, 10.57], [4.216, 2.88, 5.56], [5.59, 7.779, 12.388], [6.681, 4.374, 15.627], [7.851, 7.236, 15.056], [3.574, 3.494, 9.926], [1.594, 2.156, 5.954], [10.28, 0.24, 6.307], [2.362, 7.375, 8.978], [4.693, 8.176, 9.87], [2.712, 0.139, 12.774], [8.092, 7.309, 8.495], [8.533, 1.429, 9.532], [2.913, 0.827, 17.338], [5.88, 2.508, 11.82], [3.715, 9.208, 7.752], [5.971, 3.823, 12.776], [8.553, 9.246, 9.962], [5.203, 6.975, 6.111], [6.844, 5.962, 15.295], [8.313, 3.641, 8.079], [1.788, 1.61, 10.743], [8.298, 0.202, 10.553], [0.012, 2.103, 8.104], [10.46, 7.474, 10.151], [4.516, 6.73, 7.55], [3.172, 1.799, 6.231], [5.078, 5.465, 5.485], [3.427, 1.845, 7.842], [9.897, 5.244, 12.375], [9.84, 3.604, 10.254], [3.462, 0.288, 5.674], [4.916, 3.97, 7.797], [4.478, 4.401, 12.933], [7.13, 4.87, 12.201], [9.313, 2.744, 8.973], [1.496, 3.618, 15.54], [0.502, 9.185, 8.412], [5.205, 1.5, 15.74], [4.287, 4.204, 20.756], [1.81, 2.449, 22.513], [4.62, 5.954, 22.567], [9.869, 2.446, 22.568], [1.811, 5.951, 22.514], [7.842, 1.004, 13.944], [2.783, 5.448, 13.037], [3.177, 9.451, 21.04], [7.059, 9.452, 22.512], [5.764, 7.7, 22.142], [0.513, 4.196, 22.143], [4.287, 0.702, 20.756], [1.759, 7.701, 20.555], [0.512, 7.697, 22.142], [8.611, 7.576, 16.442], [2.68, 3.984, 16.656], [0.515, 0.697, 22.143], [8.428, 9.45, 21.04], [0.241, 0.771, 16.645], [2.886, 5.844, 18.915], [9.539, 0.698, 20.755], [6.727, 4.628, 18.478], [7.01, 7.697, 20.555], [3.566, 7.657, 16.939], [1.81, 9.449, 22.513], [2.988, 2.818, 18.953], [7.061, 5.952, 22.515], [6.584, 3.524, 14.273], [1.163, 7.066, 13.566], [9.352, 2.379, 17.236], [5.399, 4.254, 16.644], [5.715, 2.26, 18.453], [1.875, 7.564, 18.326], [1.529, 4.253, 18.497], [3.176, 5.953, 21.041], [5.762, 0.7, 22.143], [4.619, 9.45, 22.567], [7.057, 2.449, 22.512], [1.382, 0.534, 18.449], [9.338, 7.664, 18.256], [9.87, 5.948, 22.565], [1.759, 4.2, 20.557], [0.196, 3.783, 16.526], [8.426, 2.447, 21.041], [8.427, 5.948, 21.04], [4.617, 2.453, 22.568], [8.272, 2.366, 18.905], [0.401, 2.373, 18.63], [5.666, 6.274, 18.364], [9.537, 4.196, 20.756], [5.882, 9.677, 17.501], [3.177, 2.452, 21.04], [7.009, 0.699, 20.556], [8.283, 9.402, 18.925], [5.762, 4.201, 22.144], [6.537, 0.202, 15.233], [7.007, 4.202, 20.557], [8.238, 5.931, 18.895], [1.76, 0.702, 20.556], [9.538, 7.699, 20.753], [4.905, 8.126, 18.295], [4.895, 9.781, 14.206], [2.201, 9.947, 15.088], [4.16, 2.4, 17.208], [0.341, 6.175, 18.591], [4.288, 7.702, 20.754], [9.869, 9.448, 22.567], [6.978, 0.612, 18.468], [0.485, 9.119, 18.512], [2.196, 7.84, 15.088], [3.221, 9.162, 18.98], [5.7, 8.578, 13.635], [8.439, 5.866, 12.442], [10.412, 0.481, 14.126], [5.484, 5.903, 10.471], [6.862, 5.8, 10.992], [4.108, 5.728, 16.317], [3.455, 10.303, 13.988], [1.549, 4.032, 11.663], [1.812, 2.096, 15.046], [2.321, 3.014, 10.731], [6.961, 8.549, 14.64], [4.291, 5.163, 9.303], [10.336, 6.358, 13.438], [3.527, 6.448, 14.603], [0.974, 7.476, 16.493]]}, "structure_after_r2SCAN": {"cell_angstrom": [10.5, 10.5, 28.0], "elements": "Si Si O O O O Si Si O Si Si Si O O Si O O O O O Si Si Si O Si Si O O Si Si O Si O O O O O Si Si O O O O O O O O O O O Si O Si O O O Si O O O Si O O O O O O O O Si Si O O O O O O O O Hf Hf O Hf Hf O O Hf O O Hf Hf O O O Hf O O O O O O O Hf O O Hf Hf Hf Hf O O Hf Hf O O O Hf Hf O O O O O O Hf O O Hf Hf O O O O Hf O O Hf O O O Hf O Hf O Be Be O O Be Li Be O O Be O Li Be O O", "tags": "010100010111011111010101011000001110111100011011101101011010000110011010122222112222222112211212121211111112222112212221112122121212211111221111111111111111111", "positions_angstrom": [[0.085, 1.847, 6.503], [1.221, 8.367, 9.607], [5.733, 1.923, 9.165], [9.812, 2.6, 12.805], [9.48, 2.924, 5.872], [9.494, 8.159, 6.443], [8.336, 3.964, 6.498], [2.637, 0.282, 11.193], [6.788, 7.422, 6.213], [9.318, 1.069, 13.164], [5.62, 1.252, 10.679], [1.122, 0.455, 15.163], [6.843, 3.628, 5.924], [3.304, 6.577, 11.541], [4.776, 7.094, 11.143], [1.536, 4.364, 14.293], [6.748, 0.14, 10.913], [7.967, 0.657, 16.68], [8.656, 5.58, 6.394], [8.865, 6.673, 13.801], [0.212, 9.227, 6.794], [10.441, 3.728, 11.788], [4.4, 2.756, 8.77], [7.907, 3.661, 16.681], [8.275, 7.118, 6.875], [8.857, 7.646, 9.906], [4.19, 0.532, 10.683], [4.267, 8.167, 5.432], [3.259, 9.254, 6.182], [3.869, 7.798, 8.55], [1.657, 8.867, 6.07], [5.261, 3.991, 6.185], [9.277, 0.283, 11.773], [8.154, 6.667, 11.013], [1.94, 9.399, 10.608], [4.216, 2.88, 5.56], [5.636, 7.622, 12.37], [6.741, 4.165, 15.612], [7.893, 7.06, 15.065], [3.567, 3.482, 9.925], [1.594, 2.156, 5.954], [10.28, 0.24, 6.307], [2.362, 7.375, 8.978], [4.692, 8.135, 9.881], [2.789, 0.15, 12.769], [8.092, 7.309, 8.495], [8.522, 1.42, 9.507], [2.976, 0.552, 17.303], [5.948, 2.41, 11.789], [3.715, 9.208, 7.752], [6.025, 3.719, 12.74], [8.596, 9.22, 9.926], [5.203, 6.975, 6.111], [6.934, 5.757, 15.311], [8.313, 3.641, 8.079], [1.803, 1.555, 10.717], [8.306, 0.172, 10.505], [0.012, 2.103, 8.104], [10.471, 7.437, 10.132], [4.516, 6.73, 7.55], [3.172, 1.799, 6.231], [5.078, 5.465, 5.485], [3.427, 1.845, 7.842], [9.927, 5.158, 12.379], [9.836, 3.565, 10.271], [3.462, 0.288, 5.674], [4.916, 3.97, 7.797], [4.526, 4.273, 12.877], [7.164, 4.795, 12.176], [9.313, 2.744, 8.973], [1.566, 3.402, 15.524], [0.502, 9.185, 8.412], [5.265, 1.282, 15.719], [4.327, 3.916, 20.733], [1.851, 2.161, 22.491], [4.66, 5.666, 22.544], [9.91, 2.159, 22.545], [1.851, 5.664, 22.491], [7.895, 0.867, 13.932], [2.834, 5.307, 13.004], [3.217, 9.163, 21.018], [7.1, 9.165, 22.489], [5.805, 7.412, 22.119], [0.553, 3.908, 22.12], [4.327, 0.414, 20.734], [1.799, 7.414, 20.532], [0.552, 7.41, 22.119], [8.667, 7.391, 16.437], [2.732, 3.754, 16.659], [0.556, 0.409, 22.12], [8.468, 9.162, 21.017], [0.298, 0.506, 16.596], [2.935, 5.565, 18.898], [9.58, 0.411, 20.733], [6.778, 4.358, 18.458], [7.05, 7.41, 20.532], [3.638, 7.392, 16.93], [1.851, 9.161, 22.491], [3.028, 2.526, 18.93], [7.101, 5.665, 22.492], [6.627, 3.373, 14.226], [1.235, 6.897, 13.574], [9.4, 2.112, 17.195], [5.455, 4.028, 16.616], [5.766, 2.008, 18.417], [1.929, 7.291, 18.307], [1.565, 3.992, 18.483], [3.216, 5.666, 21.018], [5.802, 0.412, 22.12], [4.659, 9.162, 22.544], [7.097, 2.161, 22.489], [1.445, 0.274, 18.412], [9.381, 7.408, 18.258], [9.91, 5.66, 22.542], [1.8, 3.913, 20.534], [0.24, 3.518, 16.474], [8.466, 2.159, 21.019], [8.467, 5.66, 21.017], [4.657, 2.166, 22.546], [8.332, 2.076, 18.876], [0.442, 2.105, 18.591], [5.71, 5.998, 18.374], [9.577, 3.908, 20.734], [5.912, 9.42, 17.518], [3.217, 2.165, 21.017], [7.049, 0.412, 20.533], [8.324, 9.126, 18.905], [5.802, 3.914, 22.121], [6.594, 0.006, 15.19], [7.047, 3.914, 20.535], [8.289, 5.648, 18.867], [1.8, 0.415, 20.533], [9.578, 7.411, 20.73], [4.957, 7.855, 18.299], [4.908, 9.58, 14.187], [2.23, 9.74, 15.011], [4.198, 2.151, 17.192], [0.399, 5.896, 18.556], [4.328, 7.414, 20.731], [9.91, 9.16, 22.544], [7.025, 0.349, 18.446], [0.54, 8.853, 18.502], [2.292, 7.647, 15.096], [3.27, 8.885, 18.963], [5.724, 8.388, 13.638], [8.474, 5.79, 12.419], [10.464, 0.356, 14.058], [5.544, 5.846, 10.39], [6.894, 5.748, 10.977], [4.15, 5.498, 16.312], [3.495, 10.157, 13.958], [1.562, 3.945, 11.654], [1.894, 1.88, 15.043], [2.331, 2.955, 10.709], [6.971, 8.352, 14.66], [4.253, 5.157, 9.279], [10.371, 6.272, 13.419], [3.62, 6.276, 14.565], [1.056, 7.242, 16.471]]}, "run_times": ["melt and quench of 2 cells with the learned potential PET-MAD, 64 runs (159 atoms): 2,230 to 5,603 s each on 4 vCPUs (AMD EPYC, Intel Xeon).", "r²SCAN relaxation, 128 runs (159 atoms): 107 to 1,411 s each on 16 vCPUs (AMD EPYC, Intel Xeon).", "HSE06 single point, 4 runs (159 atoms): 487 to 757 s each on 16 vCPUs (AMD EPYC, Intel Xeon)."]}